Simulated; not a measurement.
{"series": "Hf0.25Zr0.75O2 with n Ba on cation sites and n anion vacancies, in a cell of 32 formula units, stress-free", "what_changes": "the number n", "about": "These values are gathered from the members' own records, and the series may have further members that aren't given here. A pair of members is compared in the methods that have both. The methods disagree on it if two put it in opposite orders, each by more than any stated margin, and it's otherwise too close to tell if one is within that margin. Signs are counted likewise. A percentage is null where the mean size is within the margin. Agreement between methods doesn't show that they're right.", "quantities": [{"quantity": "the monoclinic (P2₁/c) phase's energy over the polar phase's, in meV per formula unit", "methods_and_checks": ["DFT, from structures that the learned potential PET-MAD proposed. Each semilocal functional has its own relaxations, and any other method is a single point on those of r²SCAN+rVV10. The nearest checks against measurements follow, for r²SCAN+rVV10. The tetragonal phase's energy over the monoclinic's at 0 K, against the heats of that change in hot HfO2 and ZrO2: 28% too high on 2 values (mark 30%); the change is 98% off. This missed our marks. Whether the dopants with which one lab found a high remanent polarisation (Y, La, Sr, Ba, Nd, Sm and Er) favour polar over monoclinic HfO2, at 6.25%, more than those with a low one (Al, Ga, In, Mg, Co and Ni): 42 of 42 pairs go the right way. This met our marks. The order within either group wasn't tested. Which way HfO2's phases move with more Y, Sr, Ba, Mg or Ce, against experiment: 5 of 6 go the right way. This met our marks. The wrong one is Mg's."], "members": [{"member": "n = 0 (Zr24Hf8O64)", "r²SCAN+rVV10": -36.4, "r²SCAN": -52.9, "PBEsol": -54.5, "LDA": -41.7, "HSE06": -63.9}, {"member": "n = 1 (Zr24Hf7BaO63)", "r²SCAN+rVV10": -21.7, "r²SCAN": -36.7, "PBEsol": -38.2, "LDA": -25.8, "HSE06": -47.0}, {"member": "n = 2 (Zr23Hf7Ba2O62)", "r²SCAN": -25.5, "PBEsol": -27.4, "LDA": -16.1, "HSE06": -34.9}]}, {"quantity": "the tetragonal (P4₂/nmc) phase's energy over the polar phase's, in meV per formula unit", "methods_and_checks": ["DFT, from structures that the learned potential PET-MAD proposed. Each semilocal functional has its own relaxations, and any other method is a single point on those of r²SCAN+rVV10. The nearest checks against measurements follow, for r²SCAN+rVV10. The tetragonal phase's energy over the monoclinic's at 0 K, against the heats of that change in hot HfO2 and ZrO2: 28% too high on 2 values (mark 30%); the change is 98% off. This missed our marks. Whether the dopants with which one lab found a high remanent polarisation (Y, La, Sr, Ba, Nd, Sm and Er) favour polar over monoclinic HfO2, at 6.25%, more than those with a low one (Al, Ga, In, Mg, Co and Ni): 42 of 42 pairs go the right way. This met our marks. The order within either group wasn't tested. Which way HfO2's phases move with more Y, Sr, Ba, Mg or Ce, against experiment: 5 of 6 go the right way. This met our marks. The wrong one is Mg's."], "members": [{"member": "n = 0 (Zr24Hf8O64)", "r²SCAN+rVV10": 40.3, "r²SCAN": 43.3, "PBEsol": 38.2, "LDA": 24.6, "HSE06": 42.8}, {"member": "n = 1 (Zr24Hf7BaO63)", "r²SCAN+rVV10": 30.6, "r²SCAN": 32.2, "PBEsol": 26.2, "LDA": 14.7, "HSE06": 29.8}, {"member": "n = 2 (Zr23Hf7Ba2O62)", "note": "Its own record lists a doubt. The cell that is listed as tetragonal is so only on average. It has distorted with the cell's own period, and only 58% of the Hf and Zr that could have eight bonds keep them. An undistorted tetragonal phase would lie higher.", "r²SCAN": 4.6, "PBEsol": -0.5, "LDA": -11.8, "HSE06": -1.3}]}, {"quantity": "the polar phase's gap, in eV", "methods_and_checks": ["DFT, from structures that the learned potential PET-MAD proposed. Each semilocal functional has its own relaxations, and any other method is a single point on those of r²SCAN+rVV10. The gap counts a defect's level. The nearest checks against measurements follow. The HSE06 gap, against a film of Hf0.5Zr0.5O2: 6% too high on 1 value (mark 10%). This met our marks."], "members": [{"member": "n = 0 (Zr24Hf8O64)", "r²SCAN+rVV10": 4.49, "r²SCAN": 4.48, "PBEsol": 3.95, "LDA": 3.97, "HSE06": 5.62}, {"member": "n = 1 (Zr24Hf7BaO63)", "r²SCAN+rVV10": 4.23, "r²SCAN": 4.24, "PBEsol": 3.71, "LDA": 3.71, "HSE06": 5.31}, {"member": "n = 2 (Zr23Hf7Ba2O62)", "r²SCAN+rVV10": 4.18, "r²SCAN": 4.2, "PBEsol": 3.66, "LDA": 3.64, "HSE06": 5.24}], "agreement": {"margin": 0.03, "all methods": {"on_each_member's_sign": {"disagree": 0}, "on_each_pair's_order": {"disagree": 0}}, "r²SCAN against r²SCAN+rVV10": {"on_each_member's_sign": {"disagree": 0}, "on_each_pair's_order": {"disagree": 0}, "mean_difference": 0.00667, "mean_absolute_difference_as_percent_of_the_mean_size": 0.3, "mean_absolute_difference_in_changes_between_members_as_percent_of_their_mean_size": 9.7}, "PBEsol against r²SCAN+rVV10": {"on_each_member's_sign": {"disagree": 0}, "on_each_pair's_order": {"disagree": 0}, "mean_difference": -0.527, "mean_absolute_difference_as_percent_of_the_mean_size": 12.2, "mean_absolute_difference_in_changes_between_members_as_percent_of_their_mean_size": 6.5}, "LDA against r²SCAN+rVV10": {"on_each_member's_sign": {"disagree": 0}, "on_each_pair's_order": {"disagree": 0}, "mean_difference": -0.527, "mean_absolute_difference_as_percent_of_the_mean_size": 12.2, "mean_absolute_difference_in_changes_between_members_as_percent_of_their_mean_size": 6.5}, "HSE06 against r²SCAN+rVV10": {"on_each_member's_sign": {"disagree": 0}, "on_each_pair's_order": {"disagree": 0}, "mean_difference": 1.09, "mean_absolute_difference_as_percent_of_the_mean_size": 25.3, "mean_absolute_difference_in_changes_between_members_as_percent_of_their_mean_size": 22.6}}}, {"quantity": "the barrier to uniform reversal across the cation planes, in meV per formula unit", "methods_and_checks": ["DFT, from structures that the learned potential PET-MAD proposed. Each semilocal functional has its own relaxations, and any other method is a single point on those of r²SCAN+rVV10. A barrier is its top over the starting state, so it leaves out the larger climb from any lower structure on the way. Barriers have no measured values. The nearest checks against measurements follow, for r²SCAN+rVV10. The steepest slope of a uniform reversal's energy against its polarisation, on the route where it's least, against the coercive fields along c of (111) HfO2 films with Ce, Y or Zr: 7.7 times as large on 5 values (mark 50%). This missed our marks. Films switch by nuclei and moving walls."], "members": [{"member": "n = 0 (Zr24Hf8O64)", "r²SCAN+rVV10": 138.6, "r²SCAN": 152.0, "PBEsol": 143.6, "LDA": 139.5, "HSE06": 172.6}, {"member": "n = 1 (Zr24Hf7BaO63)", "r²SCAN+rVV10": 132.5, "r²SCAN": 143.4, "PBEsol": 135.7, "LDA": 133.3, "HSE06": 162.0}, {"member": "n = 2 (Zr23Hf7Ba2O62)", "r²SCAN+rVV10": 119.0, "r²SCAN": 127.2, "PBEsol": 119.7, "LDA": 119.2, "HSE06": 141.2}], "agreement": {"margin": 2.0, "all methods": {"on_each_member's_sign": {"disagree": 0}, "on_each_pair's_order": {"disagree": 0}}, "r²SCAN against r²SCAN+rVV10": {"on_each_member's_sign": {"disagree": 0}, "on_each_pair's_order": {"disagree": 0}, "mean_difference": 10.8, "mean_absolute_difference_as_percent_of_the_mean_size": 8.3, "mean_absolute_difference_in_changes_between_members_as_percent_of_their_mean_size": 26.5}, "PBEsol against r²SCAN+rVV10": {"on_each_member's_sign": {"disagree": 0}, "on_each_pair's_order": {"disagree": 0}, "mean_difference": 2.97, "mean_absolute_difference_as_percent_of_the_mean_size": 2.3, "mean_absolute_difference_in_changes_between_members_as_percent_of_their_mean_size": 21.9}, "LDA against r²SCAN+rVV10": {"on_each_member's_sign": {"disagree": 0}, "on_each_pair's_order": {"disagree": 0}, "mean_difference": 0.633, "mean_absolute_difference_as_percent_of_the_mean_size": 0.5, "mean_absolute_difference_in_changes_between_members_as_percent_of_their_mean_size": 3.6}, "HSE06 against r²SCAN+rVV10": {"on_each_member's_sign": {"disagree": 0}, "on_each_pair's_order": {"disagree": 0}, "mean_difference": 28.6, "mean_absolute_difference_as_percent_of_the_mean_size": 22.0, "mean_absolute_difference_in_changes_between_members_as_percent_of_their_mean_size": 60.2}}}, {"quantity": "the barrier on the lowest free path found, in meV per formula unit", "methods_and_checks": ["DFT, from structures that the learned potential PET-MAD proposed. Each semilocal functional has its own relaxations, and any other method is a single point on those of r²SCAN+rVV10. A barrier is its top over the starting state, so it leaves out the larger climb from any lower structure on the way. On a free path the rows of atoms needn't reverse in step, so its barrier depends on the cell's size. The main method is r²SCAN+rVV10. The other methods have only the saddle that is highest in the main one. Barriers have no measured values. The nearest checks against measurements follow, for r²SCAN+rVV10. The steepest slope of a uniform reversal's energy against its polarisation, on the route where it's least, against the coercive fields along c of (111) HfO2 films with Ce, Y or Zr: 7.7 times as large on 5 values (mark 50%). This missed our marks. Films switch by nuclei and moving walls."], "members": [{"member": "n = 0 (Zr24Hf8O64)", "note": "Its rows are in step at its top.", "r²SCAN+rVV10": 51.1, "r²SCAN": 50.1, "PBEsol": 49.3, "LDA": 45.7, "HSE06": 49.4}, {"member": "n = 1 (Zr24Hf7BaO63)", "note": "Not every route had a reversed state to search towards.", "r²SCAN+rVV10": 50.1, "r²SCAN": 54.2, "PBEsol": 49.5, "LDA": 49.4}, {"member": "n = 2 (Zr23Hf7Ba2O62)", "note": "Not every route had a reversed state to search towards.", "r²SCAN+rVV10": 22.3, "r²SCAN": 27.4, "PBEsol": 24.1, "LDA": 22.3, "HSE06": 32.4}]}, {"quantity": "the polarisation that reverses across the cation planes, in μC/cm²", "methods_and_checks": ["DFT, from structures that the learned potential PET-MAD proposed. Each semilocal functional has its own relaxations, and any other method is a single point on those of r²SCAN+rVV10. The nearest checks against measurements follow, for r²SCAN+rVV10. The polarisation by the tetragonal route, against spontaneous ones inferred from Y-doped HfO2 films: 12% off on 3 values (mark 20%). This met our marks. That polarisation, against √3 times the remanent one of (111) HfO2 films with Ce, Y or Zr: 2.1 times as large on 5 values (mark 20%); the changes are 46% off; 2 of 2 go the right way. This missed our marks. A remanent value counts only the part of a film that is polar and switches."], "members": [{"member": "n = 0 (Zr24Hf8O64)", "r²SCAN+rVV10": 66.9, "r²SCAN": 68.2, "PBEsol": 66.6, "LDA": 66.4}, {"member": "n = 1 (Zr24Hf7BaO63)", "r²SCAN+rVV10": 63.6, "r²SCAN": 65.0, "PBEsol": 63.7, "LDA": 63.3}, {"member": "n = 2 (Zr23Hf7Ba2O62)", "r²SCAN+rVV10": 59.5, "r²SCAN": 61.4, "PBEsol": 60.3, "LDA": 59.7}], "agreement": {"margin": 0.3, "all methods": {"on_each_member's_sign": {"disagree": 0}, "on_each_pair's_order": {"disagree": 0}}, "r²SCAN against r²SCAN+rVV10": {"on_each_member's_sign": {"disagree": 0}, "on_each_pair's_order": {"disagree": 0}, "mean_difference": 1.53, "mean_absolute_difference_as_percent_of_the_mean_size": 2.4, "mean_absolute_difference_in_changes_between_members_as_percent_of_their_mean_size": 8.1}, "PBEsol against r²SCAN+rVV10": {"on_each_member's_sign": {"disagree": 0}, "on_each_pair's_order": {"disagree": 0}, "mean_difference": 0.2, "mean_absolute_difference_as_percent_of_the_mean_size": 0.6, "mean_absolute_difference_in_changes_between_members_as_percent_of_their_mean_size": 14.9}, "LDA against r²SCAN+rVV10": {"on_each_member's_sign": {"disagree": 0}, "on_each_pair's_order": {"disagree": 0}, "mean_difference": -0.2, "mean_absolute_difference_as_percent_of_the_mean_size": 0.5, "mean_absolute_difference_in_changes_between_members_as_percent_of_their_mean_size": 9.5}}}]}